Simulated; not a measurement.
{"formula": "Ti2Ta4Nb", "space_group": "P-1", "property": "Bader charges", "method": {"name": "r²SCAN, with Bader's analysis of the density", "program": "our DFT code", "known_error": "In our tests on over 100 crystals, our DFT code's and VASP's mean charges of an element differed by 0.01 e in the median, and by about 0.3 e at most, in perchlorates, where our DFT code's match a calculation with all the electrons."}, "notes": ["A Bader charge is not an oxidation state: in a salt it's usually smaller, and in an alloy it also counts how the atoms share the space.", "Our own script averages the atoms' charges, and gives any maximum of the density on a bond between two like atoms of a non-metal or metalloid to those atoms.", "Electrons between the atoms, as in an electride, count as an atom's unless the density has a maximum there.", "The values leave out spin–orbit coupling."], "values": {"mean_charges_e": {"Ti": 0.89, "Ta": -0.4, "Nb": -0.17}, "mean_basin_volumes_Å3": {"Ti": 12.3, "Ta": 20.4, "Nb": 18.4}}, "structure": {"cell": {"a": 2.85, "b": 7.133, "c": 7.194, "alpha": 118.89, "beta": 97.57, "gamma": 96.03}, "sites": [["Ti", "2i", 0.5014, 0.7199, 0.5707], ["Ta", "2i", 0.1396, 0.5711, 0.8543], ["Ta", "2i", 0.2561, 0.1388, 0.7162], ["Nb", "1a", 0, 0, 0]], "relaxed_in": "r²SCAN", "starting_structure": "a calculated one from the Alexandria database"}, "ground_state": {"method": "r²SCAN", "program": "our DFT code", "energy_above_hull_meV_per_atom": 44, "magnetic_order": "none"}, "run_times": {"this_property": ["Our DFT code, r²SCAN single point with Bader charges (7 atoms, 833 k-points): 25 s on 16 vCPUs (AMD EPYC)."]}}